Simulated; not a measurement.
{"formula": "Y3AuIn3Ge2", "space_group": "P-62m", "property": "optical response and colour of a metal", "method": {"name": "r²SCAN", "program": "dft", "known_error": "In our tests on 21 metals, its reflectance near 633 nm missed the measured one by 4 percentage points in the median, but by 19 to 28 in copper, TiN and AuAl₂, and in an earlier test by 38 in VN."}, "notes": ["The spectrum is that of independent particles, without local fields or spin–orbit coupling. The free electrons' damping isn't calculated, but taken as 0.1 eV. The transitions between bands are smeared by 0.1 eV, and their lifetimes, which would smooth peaks and dips, are left out.", "A reflectance is a flat surface's at normal incidence, and the colour is that of its mirror reflection in daylight. They and ε are means over polarisations. The film is free-standing and has that mean ε, and the sunlight is AM1.5G. The sphere is far smaller than the wavelength, and a value for a range is a mean over photon energy. The dip is the lowest clear local minimum from 390 to 750 nm, and its place is only rough.", "The lowest plasmon is taken as the first energy at which ε₁ rises through zero with an ε₂ under 2, or under 5 if that zero is sharp. The strongest peak of energy loss can lie far higher. Over 8 eV ε₁ often grazes zero, so the plasmon can be many eV wide, and another zero could have counted. Its energy hasn't been tested against measurement."], "values": {"unscreened_plasma_energy_of_free_electrons_eV": 3.43, "least_unscreened_plasma_energy_over_polarisations_eV": 2.97, "polarisation_of_plasmon_and_onset": "across c", "lowest_plasmon_eV": 13.53, "interband_onset_eV": null, "reflectance_percent": {"450 nm": 56, "550 nm": 54, "633 nm": 51, "650 nm": 51}, "permittivity_at_633_nm": {"ε1": 5.7, "ε2": 22}, "dip_in_reflectance": {"wavelength_nm": 670, "reflectance_percent": 51}, "interband_ε2": {"0.5 eV": 58, "0.75 eV": 40, "1 eV": 30, "1.25 eV": 31, "1.5 eV": 27, "2 eV": 22, "3 eV": 16, "5 eV": 6.0}, "colour_CIELAB": {"L*": 78, "a*": -2, "b*": -2, "C*": 3}, "sunlight_absorbed_by_an_opaque_piece_percent": 43, "daylight_through_a_10_nm_film_percent": 18, "width_of_hyperbolic_range_eV": 0.0, "absorption_of_a_small_sphere_in_water_um2_per_um3": {"400 to 700 nm": 11, "700 to 1350 nm": 5.0}, "mean_interband_ε2_from_800_to_2500_nm": 35}, "structure": {"cell": {"a": 7.407, "c": 4.326}, "sites": [["Y", "3f", 0.4074, 0, 0], ["Au", "1a", 0, 0, 0], ["In", "3g", 0.7506, 0, 0.5], ["Ge", "2d", "1/3", "2/3", 0.5]], "relaxed_in": "r²SCAN", "starting_structure": "a calculated one from the Alexandria database"}, "ground_state": {"method": "r²SCAN", "program": "dft", "energy_above_hull_meV_per_atom": 47, "magnetic_order": "none"}, "notes_on_the_results": {"notes": ["The free electrons' plasma energy is 3.43 eV (3.6 across c and 3.0 along c). The plasmon is given for light polarised across c, where the crystal conducts best. That polarisation's ε₁ first rises through zero at 1.04 eV, but with an ε₂ of 33 that is too damped to count as a plasmon. The lowest zero that is sharp, or has little loss, is the plasmon at 13.53 eV.", "For light polarised across c, the ε₂ of the transitions between bands is already over 1 at 0.3 eV, the lowest energy that is looked at, so no onset is given. A clear window, in which it stays under 1 just above the plasmon, is looked for only where the plasmon lies under 5 eV.", "At 633 nm, by axis, ε is 4.6 + 25i across c and 8.0 + 15i along c. Depending on the polarisation, it reflects 55% across c and 43% along c, a contrast of 12 points.", "The absorption of a small sphere of it in water has no strong, clear peak between 0.5 and 5 eV, but rises to 87 μm² per μm³ by 5 eV. The sphere's plasmon needs ε₁ near −3.5 and a small ε₂.", "From 2.37 eV to 3.48 eV, ε₁ is negative for one polarisation and positive for another, and that is the widest of several such stretches. But to count as hyperbolic it has to be larger in size than ε₂ in both, and no such range is 0.05 eV wide. Within that stretch it comes nearest at 3.24 eV, where ε is −7.8 + 16i across c and 9.4 + 19i along c."]}, "run_times": {"this_property": ["r²SCAN single point with independent-particle optics (9 atoms, 360 k-points, 134 bands, k·p interpolation between the k-points): 79 s on 4 vCPUs (AMD EPYC)."]}}